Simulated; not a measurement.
{"series": "Responses to fields and strains: AlN with n Ca on cation sites and n Si on cation sites, in a cell of 48 formula units, as a film at -2% strain", "what_changes": "the number n", "about": "These values are gathered from the members' own records, and the series may have further members that aren't given here. A pair of members is compared in the methods that have both. The methods disagree on it if two put it in opposite orders, each by more than any stated margin, and it's otherwise too close to tell if one is within that margin. Signs are counted likewise. A percentage is null where the mean size is within the margin. Agreement between methods doesn't show that they're right.", "quantities": [{"quantity": "the wurtzite phase's static permittivity along c", "methods_and_checks": ["DFT, for one domain at 0 K, from structures that the learned potential PET-MAD proposed. Each functional has its own relaxations. Against measurements, the static permittivity of stress-free cells in r²SCAN+rVV10 had errors of −35 to +15% (9 values) in AlN and its alloys."], "members": [{"member": "n = 0 (Al48N48)", "r²SCAN+rVV10": 8.81, "r²SCAN": 8.84, "PBEsol": 9.41, "LDA": 9.16}, {"member": "n = 4 (Al40Ca4Si4N48)", "r²SCAN+rVV10": 9.66, "r²SCAN": 9.68, "PBEsol": 10.33, "LDA": 10.1}, {"member": "n = 8 (Al32Ca8Si8N48)", "r²SCAN+rVV10": 10.95, "r²SCAN": 11.78, "PBEsol": 11.43, "LDA": 10.95}], "agreement": {"margin": 0.05, "all methods": {"on_each_member's_sign": {"agree": 3, "disagree": 0}, "on_each_pair's_order": {"agree": 3, "disagree": 0}}, "r²SCAN against r²SCAN+rVV10": {"on_each_member's_sign": {"agree": 3, "disagree": 0}, "on_each_pair's_order": {"agree": 3, "disagree": 0}, "mean_difference": 0.293, "mean_absolute_difference_as_percent_of_the_mean_size": 3.0, "mean_absolute_difference_in_changes_between_members_as_percent_of_their_mean_size": 37.9}, "PBEsol against r²SCAN+rVV10": {"on_each_member's_sign": {"agree": 3, "disagree": 0}, "on_each_pair's_order": {"agree": 3, "disagree": 0}, "mean_difference": 0.583, "mean_absolute_difference_as_percent_of_the_mean_size": 5.9, "mean_absolute_difference_in_changes_between_members_as_percent_of_their_mean_size": 8.9}, "LDA against r²SCAN+rVV10": {"on_each_member's_sign": {"agree": 3, "disagree": 0}, "on_each_pair's_order": {"agree": 3, "disagree": 0}, "mean_difference": 0.263, "mean_absolute_difference_as_percent_of_the_mean_size": 2.7, "mean_absolute_difference_in_changes_between_members_as_percent_of_their_mean_size": 20.6}}}, {"quantity": "the wurtzite phase's e33, in C/m²", "methods_and_checks": ["DFT, for one domain at 0 K, from structures that the learned potential PET-MAD proposed. Each functional has its own relaxations. Against measurements, the constants e of stress-free cells in r²SCAN+rVV10 had errors of −13 to +24% (14 values) in AlN and its alloys."], "members": [{"member": "n = 0 (Al48N48)", "r²SCAN+rVV10": 1.18, "r²SCAN": 1.13, "PBEsol": 1.24, "LDA": 1.3}, {"member": "n = 4 (Al40Ca4Si4N48)", "r²SCAN+rVV10": 1.13, "r²SCAN": 1.08, "PBEsol": 1.2, "LDA": 1.27}, {"member": "n = 8 (Al32Ca8Si8N48)", "r²SCAN+rVV10": 0.64, "r²SCAN": 0.29, "PBEsol": 0.81, "LDA": 0.96}], "agreement": {"margin": 0.015, "all methods": {"on_each_member's_sign": {"agree": 3, "disagree": 0}, "on_each_pair's_order": {"agree": 3, "disagree": 0}}, "r²SCAN against r²SCAN+rVV10": {"on_each_member's_sign": {"agree": 3, "disagree": 0}, "on_each_pair's_order": {"agree": 3, "disagree": 0}, "mean_difference": -0.15, "mean_absolute_difference_as_percent_of_the_mean_size": 15.3, "mean_absolute_difference_in_changes_between_members_as_percent_of_their_mean_size": 55.6}, "PBEsol against r²SCAN+rVV10": {"on_each_member's_sign": {"agree": 3, "disagree": 0}, "on_each_pair's_order": {"agree": 3, "disagree": 0}, "mean_difference": 0.1, "mean_absolute_difference_as_percent_of_the_mean_size": 10.2, "mean_absolute_difference_in_changes_between_members_as_percent_of_their_mean_size": 20.4}, "LDA against r²SCAN+rVV10": {"on_each_member's_sign": {"agree": 3, "disagree": 0}, "on_each_pair's_order": {"agree": 3, "disagree": 0}, "mean_difference": 0.193, "mean_absolute_difference_as_percent_of_the_mean_size": 19.7, "mean_absolute_difference_in_changes_between_members_as_percent_of_their_mean_size": 37.0}}}, {"quantity": "the wurtzite phase's d33 with its plane clamped, in pm/V", "methods_and_checks": ["DFT, for one domain at 0 K, from structures that the learned potential PET-MAD proposed. Each functional has its own relaxations. Against measurements, the constants d of stress-free cells in r²SCAN+rVV10 had errors of −22 to +28% (9 values) in AlN and its alloys."], "members": [{"member": "n = 0 (Al48N48)", "r²SCAN+rVV10": 2.65, "r²SCAN": 2.56, "PBEsol": 3.0, "LDA": 3.0}, {"member": "n = 4 (Al40Ca4Si4N48)", "r²SCAN+rVV10": 2.97, "r²SCAN": 2.84, "PBEsol": 3.36, "LDA": 3.41}, {"member": "n = 8 (Al32Ca8Si8N48)", "r²SCAN+rVV10": 1.96, "r²SCAN": 0.93, "PBEsol": 2.6, "LDA": 2.92}], "agreement": {"margin": 0.05, "all methods": {"on_each_member's_sign": {"agree": 3, "disagree": 0}, "on_each_pair's_order": {"agree": 3, "disagree": 0}}, "r²SCAN against r²SCAN+rVV10": {"on_each_member's_sign": {"agree": 3, "disagree": 0}, "on_each_pair's_order": {"agree": 3, "disagree": 0}, "mean_difference": -0.417, "mean_absolute_difference_as_percent_of_the_mean_size": 16.5, "mean_absolute_difference_in_changes_between_members_as_percent_of_their_mean_size": 93.1}, "PBEsol against r²SCAN+rVV10": {"on_each_member's_sign": {"agree": 3, "disagree": 0}, "on_each_pair's_order": {"agree": 3, "disagree": 0}, "mean_difference": 0.46, "mean_absolute_difference_as_percent_of_the_mean_size": 18.2, "mean_absolute_difference_in_changes_between_members_as_percent_of_their_mean_size": 28.7}, "LDA against r²SCAN+rVV10": {"on_each_member's_sign": {"agree": 3, "disagree": 0}, "on_each_pair's_order": {"agree": 3, "disagree": 0}, "mean_difference": 0.583, "mean_absolute_difference_as_percent_of_the_mean_size": 23.1, "mean_absolute_difference_in_changes_between_members_as_percent_of_their_mean_size": 60.4}}}, {"quantity": "the wurtzite phase's thickness coupling kt², in %", "methods_and_checks": ["DFT, for one domain at 0 K, from structures that the learned potential PET-MAD proposed. Each functional has its own relaxations. Against measurements, the coupling of stress-free cells in r²SCAN+rVV10 had errors of −4 to +94% (7 values) in AlN and its alloys."], "members": [{"member": "n = 0 (Al48N48)", "r²SCAN+rVV10": 3.9, "r²SCAN": 3.6, "PBEsol": 4.3, "LDA": 4.6}, {"member": "n = 4 (Al40Ca4Si4N48)", "r²SCAN+rVV10": 3.8, "r²SCAN": 3.5, "PBEsol": 4.2, "LDA": 4.6}, {"member": "n = 8 (Al32Ca8Si8N48)", "r²SCAN+rVV10": 1.3, "r²SCAN": 0.3, "PBEsol": 2.0, "LDA": 2.8}], "agreement": {"margin": 0.15, "all methods": {"on_each_member's_sign": {"agree": 3, "disagree": 0}, "on_each_pair's_order": {"agree": 2, "disagree": 0, "too_close_to_tell": 1}}, "r²SCAN against r²SCAN+rVV10": {"on_each_member's_sign": {"agree": 3, "disagree": 0}, "on_each_pair's_order": {"agree": 2, "disagree": 0, "too_close_to_tell": 1}, "mean_difference": -0.533, "mean_absolute_difference_as_percent_of_the_mean_size": 17.8, "mean_absolute_difference_in_changes_between_members_as_percent_of_their_mean_size": 26.9}, "PBEsol against r²SCAN+rVV10": {"on_each_member's_sign": {"agree": 3, "disagree": 0}, "on_each_pair's_order": {"agree": 2, "disagree": 0, "too_close_to_tell": 1}, "mean_difference": 0.5, "mean_absolute_difference_as_percent_of_the_mean_size": 16.7, "mean_absolute_difference_in_changes_between_members_as_percent_of_their_mean_size": 11.5}, "LDA against r²SCAN+rVV10": {"on_each_member's_sign": {"agree": 3, "disagree": 0}, "on_each_pair's_order": {"agree": 2, "disagree": 0, "too_close_to_tell": 1}, "mean_difference": 1.0, "mean_absolute_difference_as_percent_of_the_mean_size": 33.3, "mean_absolute_difference_in_changes_between_members_as_percent_of_their_mean_size": 30.8}}}, {"quantity": "the wurtzite phase's C33, in GPa", "methods_and_checks": ["DFT, for one domain at 0 K, from structures that the learned potential PET-MAD proposed. Each functional has its own relaxations. Against measurements, the stiffness of stress-free cells in r²SCAN+rVV10 had errors of −16 to +14% (19 values) in AlN and its alloys."], "members": [{"member": "n = 0 (Al48N48)", "r²SCAN+rVV10": 444.0, "r²SCAN": 443.0, "PBEsol": 412.0, "LDA": 432.0}, {"member": "n = 4 (Al40Ca4Si4N48)", "r²SCAN+rVV10": 382.0, "r²SCAN": 380.0, "PBEsol": 356.0, "LDA": 373.0}, {"member": "n = 8 (Al32Ca8Si8N48)", "r²SCAN+rVV10": 329.0, "r²SCAN": 314.0, "PBEsol": 311.0, "LDA": 329.0}], "agreement": {"margin": 1.5, "all methods": {"on_each_member's_sign": {"agree": 3, "disagree": 0}, "on_each_pair's_order": {"agree": 3, "disagree": 0}}, "r²SCAN against r²SCAN+rVV10": {"on_each_member's_sign": {"agree": 3, "disagree": 0}, "on_each_pair's_order": {"agree": 3, "disagree": 0}, "mean_difference": -6.0, "mean_absolute_difference_as_percent_of_the_mean_size": 1.6, "mean_absolute_difference_in_changes_between_members_as_percent_of_their_mean_size": 12.2}, "PBEsol against r²SCAN+rVV10": {"on_each_member's_sign": {"agree": 3, "disagree": 0}, "on_each_pair's_order": {"agree": 3, "disagree": 0}, "mean_difference": -25.3, "mean_absolute_difference_as_percent_of_the_mean_size": 6.6, "mean_absolute_difference_in_changes_between_members_as_percent_of_their_mean_size": 12.2}, "LDA against r²SCAN+rVV10": {"on_each_member's_sign": {"agree": 3, "disagree": 0}, "on_each_pair's_order": {"agree": 3, "disagree": 0}, "mean_difference": -7.0, "mean_absolute_difference_as_percent_of_the_mean_size": 1.8, "mean_absolute_difference_in_changes_between_members_as_percent_of_their_mean_size": 10.4}}}]}